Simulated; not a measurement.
{"formula": "Ru2B3", "space_group": "P6_3/mmc", "property": "electron–phonon coupling and superconductivity", "method": {"name": "Harmonic phonons and their coupling to the electrons by linear response in r²SCAN, without spin–orbit coupling, and then the isotropic Eliashberg equations, with an assumed μ* of 0.13, the conventional value (arXiv:cond-mat/9604124), which we take at the phonons' root mean square energy", "program": "dft", "known_error": "In our tests on 39 superconductors it gave 0.3 to 5.5 times the measured transition temperature, and typically 1.3 times, on 20 its λ was typically 1.5 times the value inferred from experiment, and a few metals that hardly superconduct, or don't, got transitions of up to 12 K."}, "notes": ["The mesh of phonons stands for a supercell 12 Å wide. The electrons' smearing of 0.4 eV, with which the phonons were calculated, can hide a weak charge-density wave. For the sums over the Fermi surface, the phonons and their coupling were interpolated onto a much denser mesh.", "A transition temperature of zero means that none was found down to 0.1 K."], "values": {"electron_phonon_coupling_lambda": 0.13, "lambda_by_the_element_that_moves": {"Ru": 0.09, "B": 0.04}, "three_lowest_branches_share_of_lambda_percent": 20, "most_strongly_coupled_share_of_the_zone_that_gives_half_of_lambda_percent": 41, "superconducting_temperature_K": 0.0, "superconducting_temperature_at_other_mu_star_K": {"0.10": 0, "0.16": 0}, "superconducting_temperature_anisotropic_K": 0.0, "sommerfeld_coefficient_with_phonon_enhancement_mJ_per_K2_per_mol_of_formula_units": 2.4, "states_of_both_spins_at_fermi_level_per_eV_per_atom": 0.18, "plasma_energy_eV": 4.9, "root_mean_square_fermi_speed_1e6_m_per_s": 0.68, "coupling_weighted_logarithmic_mean_phonon_energy_meV": 36, "coupling_weighted_root_mean_square_phonon_energy_meV": 48, "lambda_times_mean_square_phonon_energy_meV2": 300, "phonon_energy_below_which_half_of_lambda_lies_meV": 32, "highest_phonon_energy_meV": 94}, "structure": {"cell": {"a": 2.91, "c": 12.758}, "sites": [["Ru", "4f", "1/3", "2/3", 0.6399], ["B", "2c", "1/3", "2/3", 0.25], ["B", "4f", "1/3", "2/3", 0.0309]], "relaxed_in": "r²SCAN", "starting_structure": "a measured one from the Crystallography Open Database"}, "ground_state": {"method": "r²SCAN", "program": "dft", "energy_above_hull_meV_per_atom": 0, "magnetic_order": "none"}, "notes_on_the_results": {"notes": ["With an eighth of the points on the mesh for the Fermi surface, λ comes out 3% higher. The full mesh's density of states is within 3% of the converged one. The phonons' own mesh wasn't refined. At q = (0, 0, 0.5) and q = (0.5, 0, 0.5) in the reciprocal axes of the cell that is given, where a distortion would double the primitive cell, the phonons are merely interpolated, so an instability there could be missed."]}, "run_times": {"this_property": ["r²SCAN single point, 2 runs (10 atoms): 6 s (128 k-points) and 13 s (1,156 k-points) on 4 vCPUs (AMD EPYC).", "r²SCAN relaxation (10 atoms, 507 k-points, 5 steps): 9 s on 4 vCPUs (AMD EPYC).", "r²SCAN DFPT electron–phonon coupling with its ground state, Boltzmann resistivity and Eliashberg equations (10 atoms, 432 k-points, 16-point q-mesh, 8,192-point fine k- and q-mesh): 28 min on 60 vCPUs (Intel Xeon).", "Together these used 28 vCPU-hours."]}}